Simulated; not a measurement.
{"formula": "Ca2ZnGa3", "space_group": "Fmmm", "property": "electric field gradients and quadrupole couplings", "method": {"name": "r²SCAN", "program": "dft", "known_error": "In our tests on 74 crystals, 83 quadrupole couplings of various elements lay typically 10% from the measured ones, and within 25% four times in five, though small ones can be far off."}, "notes": ["The gradients are for atoms at rest. Vzz is the tensor's principal value of largest size. A coupling is the size of eQVzz/h, for the isotope's tabulated quadrupole moment Q (Stone, IAEA, INDC(NDS)-0833, 2021). A site's number counts its element's sites in the structure's order."], "caution": "Some of these results are doubtful; see the notes after them.", "values": {"sites": {"Ca1": {"Vzz_1e21_V_per_m2": 0.54, "asymmetry": 0.01, "isotope": "43Ca", "quadrupole_coupling_size_MHz": 0.529, "highest_NQR_line_MHz": 0.113}, "Ca2": {"Vzz_1e21_V_per_m2": 0.55, "asymmetry": 0.27, "isotope": "43Ca", "quadrupole_coupling_size_MHz": 0.538, "highest_NQR_line_MHz": 0.114}, "Zn": {"Vzz_1e21_V_per_m2": 9.08, "asymmetry": 0.04, "isotope": "67Zn", "quadrupole_coupling_size_MHz": 26.8, "highest_NQR_line_MHz": 8.03}, "Ga1": {"Vzz_1e21_V_per_m2": 7.45, "asymmetry": 0.28, "Vzz_axis": "along a", "isotope": "69Ga", "quadrupole_coupling_size_MHz": 30.8, "highest_NQR_line_MHz": 15.6}, "Ga2": {"Vzz_1e21_V_per_m2": 9.16, "asymmetry": 0.22, "Vzz_axis": "along a", "isotope": "69Ga", "quadrupole_coupling_size_MHz": 37.9, "highest_NQR_line_MHz": 19.1}}}, "structure": {"cell": {"a": 7.666, "b": 8.814, "c": 15.242}, "sites": [["Ca", "8f", 0.25, 0.25, 0.25], ["Ca", "8g", 0.2458, 0, 0], ["Zn", "8i", 0, 0, 0.1672], ["Ga", "8i", 0, 0, 0.3329], ["Ga", "16m", 0, 0.2489, 0.4163]], "relaxed_in": "r²SCAN", "starting_structure": "a calculated one from the Alexandria database"}, "ground_state": {"method": "r²SCAN", "program": "dft", "energy_above_hull_meV_per_atom": 19, "magnetic_order": "none"}, "notes_on_the_results": {"notes": ["By Löwdin's projections, Ga1's p orbital along the axis of Vzz holds 0.87 electrons, and the two across it 0.90 each on average; Ga2's p orbital along the axis of Vzz holds 0.75 electrons, and the two across it 0.90 each on average. These counts move charge from anions to cations, so they compare only between sites with like neighbours, and to about 0.03 electron. In our tests an imbalance of under 0.2 electron followed the gradient poorly.", "At Ca1, Ca2 and Zn, a coarser mesh of k-points may change the gradient by up to a quarter, or by 0.04 × 10²¹ V/m² where it is small.", "The remaining notes are on the crystal's structure and ground state.", "Another structure of this formula, one from the Materials Project in space group Cm, lies 19 meV per atom below the crystal."]}, "run_times": {"this_property": ["r²SCAN single point with electric field gradients, 2 runs (12 atoms): 13 s (400 k-points) and 25 s (720 k-points) on 16 vCPUs (Intel Xeon).", "r²SCAN single point (12 atoms, 400 k-points): 21 s on 16 vCPUs (Intel Xeon).", "Together these used 16 vCPU-minutes."]}}